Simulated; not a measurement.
{"formula": "MnFeCo14", "space_group": "Cmmm", "property": "magnetic ground state among collinear orders", "method": {"name": "r²SCAN", "program": "dft", "known_error": "On metals of V to Ni other than oxides and halides in our tests, it told rightly whether a magnet has a net moment or is an antiferromagnet in 82 of 96, made strong magnets' net moments 14% too large on average, and gave moments to 13 of 22 that have no magnetic order. Its competing phases and elements may have used any of our builds. Put on one zero, their energies agreed within 0.13 meV per atom in nine of ten, but about one magnetic run in fifty ended in another state."}, "notes": ["The moments are spins alone, and a site's is that within a sphere whose radius is about 0.4 of its atom's shortest bond.", "A label such as Co2 counts that element's sites, in the structure's order.", "Moments that are too large can reverse the polarisation's sign, as they do in iron.", "r²SCAN puts the magnetic metals Cr, Fe and Co too low in energy beside many of their compounds, so one that has been made can seem unstable, most of all where that element is among its competing phases.", "In our tests r²SCAN made most magnetic metals' net moments too large, a few by over half. A weak moment can be several times too large, and even a large one may not be real."], "caution": "Some of these results are doubtful; see the notes after them.", "structure": {"cell": {"a": 5.633, "b": 7.957, "c": 7.968}, "sites": [["Mn", "2a", 0, 0, 0], ["Fe", "2b", 0.5, 0, 0], ["Co", "2c", 0.5, 0, 0.5], ["Co", "2d", 0, 0, 0.5], ["Co", "4e", 0.25, 0.25, 0], ["Co", "4f", 0.25, 0.25, 0.5], ["Co", "8n", 0, 0.2489, 0.251], ["Co", "8o", 0.2532, 0, 0.2528]], "relaxed_in": "r²SCAN", "starting_structure": "a calculated one from the Alexandria database"}, "values": {"magnetic_order": "ferromagnetic", "kind_of_order_is_decided_in_this_method": true, "net_moment_μB_per_formula_unit": 33.05, "magnetisation_T": 2.16, "site_moments_μB": {"Mn": 3.34, "Fe": 2.99, "Co2": 2.04, "Co1": 2.06, "Co5": 2.07, "Co3": 1.97, "Co4": 2.06, "Co6": 2.01}, "spin_polarisation_at_fermi_level_percent": -64, "list_of_orders": [{"order": "parallel spins", "energy_meV_per_magnetic_atom": 0}, {"order": "spins opposed in none of the Co1–Co6 pairs at 2.41 Å, all of the Co2–Co6 pairs at 2.43 Å, none of the Co4–Co5 pairs at 2.43 Å, none of the Co3–Mn pairs at 2.44 Å and none of the Co3–Fe pairs at 2.44 Å", "energy_meV_per_magnetic_atom": 71}, {"order": "Fe and Co opposed to Mn (spins opposed in none of the Co1–Co6 pairs at 2.41 Å, none of the Co2–Co6 pairs at 2.43 Å, none of the Co4–Co5 pairs at 2.43 Å, all of the Co3–Mn pairs at 2.44 Å and none of the Co3–Fe pairs at 2.44 Å)", "energy_meV_per_magnetic_atom": 95}, {"order": "Fe opposed to Mn and Co (spins opposed in none of the Co1–Co6 pairs at 2.41 Å, none of the Co2–Co6 pairs at 2.43 Å, none of the Co4–Co5 pairs at 2.43 Å, none of the Co3–Mn pairs at 2.44 Å and all of the Co3–Fe pairs at 2.44 Å) (2.3 μB on Fe)", "energy_meV_per_magnetic_atom": 117}, {"order": "spins opposed in all of the Co1–Co6 pairs at 2.41 Å, all of the Co2–Co6 pairs at 2.43 Å, all of the Co4–Co5 pairs at 2.43 Å, none of the Co3–Mn pairs at 2.44 Å and none of the Co3–Fe pairs at 2.44 Å", "energy_meV_per_magnetic_atom": 172}, {"order": "Co opposed to Mn and Fe (spins opposed in none of the Co1–Co6 pairs at 2.41 Å, none of the Co2–Co6 pairs at 2.43 Å, none of the Co4–Co5 pairs at 2.43 Å, all of the Co3–Mn pairs at 2.44 Å and all of the Co3–Fe pairs at 2.44 Å)", "energy_meV_per_magnetic_atom": 194}]}, "ground_state": {"method": "r²SCAN", "program": "dft", "energy_above_hull_meV_per_atom": 2}, "notes_on_the_results": {"notes": ["By their coarse meshes of k-points, the list's energies can be several meV off.", "The polarisation is averaged over about 0.1 eV, and is negative since it favours the minority spin.", "The crystal's relaxation moved far from the starting structure.", "The crystal's relaxation began in space group Amm2 with 16 atoms in the primitive cell, and ended within 0.03 Å of the higher symmetry of space group Cmmm.", "This is the lowest state found from 64 collinear starts. The list's distances and energies, per Mn or Fe or Co atom, are from rougher runs with fewer k-points, on the structure relaxed from parallel spins. The list leaves out further states, from +163 up."]}}